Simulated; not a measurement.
{"formula": "CrSbTe4", "space_group": "C2/m", "property": "band gap", "method": {"name": "HSE06, without phonons or spin–orbit coupling", "program": "dft", "known_error": "In our tests HSE06 left no gap in two magnets that are measured to have one of about 1 eV or more."}, "notes": ["The calculation keeps the crystal's symmetry, so it could miss a gap that needs orbitals or charges to order, or atoms to pair.", "The remaining notes are on the crystal's structure and ground state.", "r²SCAN+rVV10 can give a metal moments that are too large, or that the real one lacks, and can choose the wrong order."], "structure": {"cell": {"a": 13.633, "b": 4.036, "c": 7.264, "beta": 119.93}, "sites": [["Cr", "2a", 0, 0, 0], ["Sb", "2d", 0, 0.5, 0.5], ["Te", "4i", 0.1409, 0, 0.8303], ["Te", "4i", 0.3727, 0, 0.7314]], "relaxed_in": "r²SCAN+rVV10", "starting_structure": "a calculated one from the Alexandria database"}, "values": {"band_gap_eV": 0.0}, "ground_state": {"method": "r²SCAN+rVV10", "program": "dft", "energy_above_hull_meV_per_atom": 41, "band_gap_eV": 0.0, "band_gap_with_spin_orbit_eV": 0.0, "magnetic_order": "antiferromagnetic"}, "run_times": {"this_property": ["HSE06 single point with band energies, 2 runs (12 atoms, 48 k-points, bands at 6 k-points, spin-polarised): 46 to 47 s each on 32 vCPUs (AMD EPYC).", "PBEsol+U single point, 6 runs (12 atoms, 8 k-points, spin-polarised): 6 to 13 s each on 4 vCPUs (AMD EPYC), summing to 62 s.", "PBEsol+U search for the lowest filling of the orbitals (12 atoms, 8 k-points, spin-polarised, light settings): 19 s on 4 vCPUs (AMD EPYC).", "Together these used 55 vCPU-minutes."]}}